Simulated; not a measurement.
{"formula": "BaRuTeO6", "space_group": "P312", "property": "electronic permittivity and Born charges", "method": {"name": "HSE06 perturbation theory, with the ions held, on the structure from r²SCAN, in its magnetic order", "program": "dft", "known_error": "In our tests of HSE06 on 15 magnetic insulators, beside four in which it gave no value or didn't finish, the electronic permittivity was typically 6% from the measured one, and no crystal's mean error was much over 10%, except in two compounds of Eu, whose values were 20 and 51% too high, but no tested crystal had a moment on a 4d or 5d metal."}, "notes": ["The indices and the reflectance, at normal incidence, hold well below the gap and above the vibrations, and the polarisability is by Clausius and Mossotti's relation. A single permittivity is a mean over directions, and the single index and the reflectance follow from the mean electronic permittivity. The principal indices are listed lowest first, and the birefringence is their spread.", "Tensors have x along a and y in the plane of a and b, and a Born tensor is that of the atom at its site's listed position, with a row for each direction of the field.", "The structure's stability wasn't tested in HSE06.", "The values leave out spin–orbit coupling.", "The remaining notes are on the crystal's structure and ground state.", "The magnetic orders were compared without spin–orbit coupling, which is strong on Ru, and can change which is lowest.", "r²SCAN can choose the wrong magnetic order, or give one to a crystal that really has none."], "caution": "Some of these results are doubtful; see the notes after them.", "structure": {"cell": {"a": 5.273, "c": 5.759}, "sites": [["Ba", "1a", 0, 0, 0], ["Ru", "1d", "1/3", "2/3", 0.5], ["Te", "1f", "2/3", "1/3", 0.5], ["O", "6l", 0.3905, 0.0066, 0.6917]], "relaxed_in": "r²SCAN", "starting_structure": "a calculated one, made by putting other elements into a structure from the Materials Project or the Crystallography Open Database and relaxing it with the learned potential PET-OMat"}, "values": {"electronic_permittivity": 3.89, "refractive_index": 1.97, "principal_refractive_indices": [1.748, 2.074, 2.074], "birefringence": 0.327, "reflectance_below_the_gap": 0.107, "electronic_polarisability_Å3_per_formula_unit": 16.2, "electronic_permittivity_tensor": [[4.3, 0, 0], [0, 4.3, 0], [0, 0, 3.05]], "born_charges_e": [{"site": "Ba", "mean": 2.92, "tensor": [[2.54, 0, 0], [0, 2.54, 0], [0, 0, 3.68]]}, {"site": "Ru", "mean": 3.43, "tensor": [[4.07, 0, 0], [0, 4.07, 0], [0, 0, 2.14]]}, {"site": "Te", "mean": 4.86, "tensor": [[6.06, 0, 0], [0, 6.06, 0], [0, 0, 2.48]]}, {"site": "O", "mean": -1.87, "tensor": [[-1.5, 0.36, 0.5], [0.13, -2.72, -0.43], [0.53, -0.2, -1.38]]}]}, "ground_state": {"method": "r²SCAN", "program": "dft", "energy_above_hull_meV_per_atom": 0, "magnetic_order": "antiferromagnetic", "kind_of_order_is_decided_in_this_method": false}, "notes_on_the_results": {"notes": ["Where the gap without exact exchange is narrow or closed, as it is here, HSE06's electronic permittivity can be far off.", "The remaining notes are on the crystal's structure and ground state.", "The magnetic order is undecided, since the lowest states are too close to rank with confidence.", "The gap depends on the order: in r²SCAN and on the same k-points, another state, with a net moment of 2.0 μB per formula unit, has a gap that is 0.09 eV narrower.", "Without a U, the gap in r²SCAN of a compound with moments on an open d shell can be several times too narrow."]}, "run_times": {"this_property": ["HSE06 single point (18 atoms, 32 k-points, spin-polarised): 33 s on 16 vCPUs (AMD EPYC).", "HSE06 DFPT permittivity and Born charges with their ground state (18 atoms, 32 k-points, further k-points of its own for the field's response, spin-polarised): 2.7 min on 32 vCPUs (AMD EPYC).", "Together these used 95 vCPU-minutes."]}}